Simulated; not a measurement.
{"formula": "SrIrAl11", "space_group": "C2/m", "property": "electric field gradients and quadrupole couplings", "method": {"name": "r²SCAN", "program": "dft", "known_error": "These runs use's own PAW data, which differ from the ground state's."}, "notes": ["The gradients are for atoms at rest. Vzz is the tensor's principal value of largest size. A coupling is the size of eQVzz/h, for the isotope's tabulated quadrupole moment Q (Stone, IAEA, INDC(NDS)-0833, 2021). A site's number counts its element's sites in the structure's order.", "Spin–orbit coupling is left out, which can move the gradients at and beside Ir. In our tests it moved some heavy elements' by next to nothing, and Bi's in Bi₂Se₃ by over half."], "caution": "Some of these results are doubtful; see the notes after them.", "structure": {"cell": {"a": 5.205, "b": 12.768, "c": 7.215, "beta": 110.21}, "sites": [["Sr", "2a", 0, 0, 0], ["Ir", "2d", 0, 0.5, 0.5], ["Al", "2c", 0, 0, 0.5], ["Al", "4e", 0.25, 0.25, 0], ["Al", "8j", 0.1113, 0.3887, 0.2333], ["Al", "8j", 0.182, 0.1748, 0.36]], "relaxed_in": "r²SCAN", "starting_structure": "a calculated one from the Alexandria database"}, "values": {"sites": {"Sr": {"Vzz_1e21_V_per_m2": -1.27, "asymmetry": 0.05, "isotope": "87Sr", "quadrupole_coupling_size_MHz": 9.34, "highest_NQR_line_MHz": 1.56}, "Ir": {"Vzz_1e21_V_per_m2": 2.48, "asymmetry": 0.01, "Vzz_axis": "at 44° to its shortest bond (to Al)", "isotope": "191Ir", "quadrupole_coupling_size_MHz": 49.0, "highest_NQR_line_MHz": 24.5}, "Al1": {"Vzz_1e21_V_per_m2": -2.22, "asymmetry": 0.54, "isotope": "27Al", "quadrupole_coupling_size_MHz": 7.89, "highest_NQR_line_MHz": 2.25}, "Al2": {"Vzz_1e21_V_per_m2": 1.21, "asymmetry": 0.17, "isotope": "27Al", "quadrupole_coupling_size_MHz": 4.27, "highest_NQR_line_MHz": 1.27}, "Al3": {"Vzz_1e21_V_per_m2": 2.15, "asymmetry": 0.63, "isotope": "27Al", "quadrupole_coupling_size_MHz": 7.61, "highest_NQR_line_MHz": 2.14}, "Al4": {"Vzz_1e21_V_per_m2": -1.34, "asymmetry": 0.68, "isotope": "27Al", "quadrupole_coupling_size_MHz": 4.76, "highest_NQR_line_MHz": 1.33}}}, "ground_state": {"method": "r²SCAN", "program": "dft", "energy_above_hull_meV_per_atom": 65, "magnetic_order": "none"}, "notes_on_the_results": {"notes": ["At Ir, a coarser mesh of k-points changes the gradient by 7%.", "By Löwdin's projections in the DFT code, Ir's d orbitals hold 8.20 electrons, and dxy + dx²−y² − (dxz + dyz)/2 − dz² is −0.06, with z along the axis of Vzz. These counts move charge from anions to cations, so they compare only between sites with like neighbours, and to about 0.03 electron. A positive imbalance makes Vzz more positive, but uneven p orbitals, which aren't counted, often outweigh it.", "The gradient at Ir is less sure than the known error says.", "At Sr, Al1, Al2, Al3 and Al4, a coarser mesh of k-points may change the gradient by up to a quarter, or by 0.04 × 10²¹ V/m² where it is small."]}, "run_times": {"this_property": ["r²SCAN single point with electric field gradients (13 atoms, 900 k-points): 46 s on 4 vCPUs (Intel Xeon).", "r²SCAN single point with electric field gradients on a coarser k-mesh as a check (13 atoms, 384 k-points): 1.7 min on 4 vCPUs (Intel Xeon).", "r²SCAN single point (13 atoms, 384 k-points): 11 s on 16 vCPUs (AMD EPYC).", "Together these used 13 vCPU-minutes."]}}